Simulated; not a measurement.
{"formula": "Pd5Au2Zn", "space_group": "I4/mmm", "property": "electric field gradients and quadrupole couplings", "method": {"name": "r²SCAN", "program": "our DFT code", "known_error": "These runs use's own PAW data, which differ from the ground state's."}, "notes": ["The gradients are for atoms at rest. Vzz is the tensor's principal value of largest size. A coupling is the size of eQVzz/h, for the isotope's tabulated quadrupole moment Q (Stone, IAEA, INDC(NDS)-0833, 2021). A site's number counts its element's sites in the structure's order.", "Spin–orbit coupling is left out, which can move the gradients at and beside Au. In our tests it moved some heavy elements' by next to nothing, and Bi's in Bi₂Se₃ by over half."], "caution": "Some of these results are doubtful; see the notes after them.", "values": {"sites": {"Pd1": {"Vzz_1e21_V_per_m2": -0.68, "asymmetry": 0.0, "isotope": "105Pd", "quadrupole_coupling_size_MHz": 10.9, "highest_NQR_line_MHz": 3.26}, "Pd2": {"Vzz_1e21_V_per_m2": 2.8, "asymmetry": 0.26, "isotope": "105Pd", "quadrupole_coupling_size_MHz": 44.7, "highest_NQR_line_MHz": 13.2}, "Au": {"Vzz_1e21_V_per_m2": 8.89, "asymmetry": 0.43, "Vzz_axis": "at right angles to c (towards a neighbouring Zn)", "isotope": "197Au", "quadrupole_coupling_size_MHz": 118, "highest_NQR_line_MHz": 60.6}, "Zn": {"Vzz_1e21_V_per_m2": -0.45, "asymmetry": 0.0, "isotope": "67Zn", "quadrupole_coupling_size_MHz": 1.33, "highest_NQR_line_MHz": 0.398}}}, "structure": {"cell": {"a": 5.579, "c": 7.886}, "sites": [["Pd", "2a", 0, 0, 0], ["Pd", "8f", 0.25, 0.25, 0.25], ["Au", "4c", 0, 0.5, 0], ["Zn", "2b", 0, 0, 0.5]], "relaxed_in": "r²SCAN", "starting_structure": "a calculated one from the Alexandria database"}, "ground_state": {"method": "r²SCAN", "program": "our DFT code", "energy_above_hull_meV_per_atom": 26, "magnetic_order": "none"}, "notes_on_the_results": {"notes": ["By Löwdin's projections in our DFT code, Au's d orbitals hold 9.73 electrons, and dxy + dx²−y² − (dxz + dyz)/2 − dz² is −0.01, with z along the axis of Vzz. These counts move charge from anions to cations, so they compare only between sites with like neighbours, and to about 0.03 electron. A positive imbalance makes Vzz more positive, but uneven p orbitals, which aren't counted, often outweigh it.", "The gradient at Pd1 and Pd2 is what is left of large parts that cancel. In our repeats of gradients over 0.3 × 10²¹ V/m² that passed our other checks, our DFT code's and VASP's sizes differed by over a quarter at 3 of 36 sites of Pd.", "The gradient at Au is less sure than the known error says. Those of linear gold(I) were 11 to 38% too small, and those of square-planar gold(III) up to 1.9 mm/s off, most of all where the measured one is near zero.", "At Pd1, Pd2 and Zn, a coarser mesh of k-points may change the gradient by up to a quarter, or by 0.04 × 10²¹ V/m² where it is small.", "The remaining notes are on the crystal's structure and ground state.", "Another structure of this formula, one from Alexandria in space group Pbam, lies 11 meV per atom below the crystal."]}, "run_times": {"this_property": ["Our DFT code, r²SCAN single point with electric field gradients (8 atoms, 15×15×15 k-mesh): 1.8 min on 4 vCPUs (Intel Xeon).", "Our DFT code, r²SCAN single point with electric field gradients on a coarser k-mesh as a check (8 atoms, 1,536 k-points): 25 s on 4 vCPUs (Intel Xeon).", "Our DFT code, r²SCAN single point (8 atoms, 9×9×9 k-mesh): 36 s on 4 vCPUs (Intel Xeon).", "Together these used 11 vCPU-minutes."]}}